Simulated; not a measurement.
{"formula": "ZnGeO3", "space_group": "R3c", "property": "point defect", "of": {"defect": "F on O's site"}, "method": {"name": "HSE06 supercell at one k-point, with the atoms held where r²SCAN left them after a search in PBEsol, and corrected for its size", "program": "VASP 6.6.1, with our DFT code for the band gap and the permittivities, and pydefect 0.10.1 for the correction"}, "notes": ["Charges from +1 to −1 were calculated, in a supercell of 80 atoms whose images lie 10.0 Å apart. There, at one mean-value k-point, away from Γ, VASP relaxed ten defect structures with PBEsol, and then, with r²SCAN, the best at each charge that the defect held. A relaxation stops, often at its first step in the second functional, once it is predicted to gain under 4 meV more in the first or 8 meV in the second, and that gain is counted. One that runs out of steps may have up to 50 meV left. The size correction (after Kumagai and Oba) uses a static permittivity of 14 to 26 by axis.", "Only the nearest neighbours are listed, so longer bonds may be left out.", "The remaining notes are on the crystal's structure and ground state.", "The gap of an oxide of Zn, Cd, In or tetravalent Sn in r²SCAN is often half the real one."], "caution": "Some of these results are doubtful; see the notes after them.", "structure": {"cell": {"a": 5.016, "c": 13.051}, "sites": [["Zn", "6a", 0, 0, 0], ["Ge", "6a", 0, 0, 0.2238], ["O", "18b", 0.0542, 0.345, 0.2967]], "relaxed_in": "r²SCAN", "starting_structure": "a calculated one from the Open Quantum Materials Database"}, "values": {"host_band_gap_eV": 3.68, "stable_charges": [1, 0], "transition_levels": [{"charges": "+1/0", "above_valence_band_eV": 3.67, "below_conduction_band_eV": 0.01, "kind": "shallow donor"}]}, "ground_state": {"method": "r²SCAN", "program": "our DFT code", "energy_above_hull_meV_per_atom": 81, "magnetic_order": "none"}, "notes_on_the_results": {"notes": ["VASP then ran HSE06 on two of the defect's structures and on the perfect cell, with the atoms held. Those are the states that were stable in r²SCAN or might become so, and the hybrid hasn't tested any other charge. The valence-band top is the perfect cell's highest level, moved by r²SCAN's step from its k-point to the true top, and the gap of 3.7 eV is HSE06's by our DFT code.", "As the Fermi level rises through the gap, the defect's charge goes from +1 to 0. (+1/0) is shallow: no deeper state of its electron was found, and a hydrogen-like model with a calculated band mass of 0.26 free-electron masses binds it by roughly 0.012 eV. No negative state was found to be stable in the gap.", "Counting from the valence-band top, the study from r²SCAN's energies, in the same gap, has (+1/0) shallow, about 0.012 eV from the conduction-band bottom by a hydrogen-like model.", "At a charge of +1, it has 2 Ge at 1.99 to 2.14 Å and 2 Zn at 2.08 to 2.43 Å, where O had 2 Ge at 1.87 to 1.95 Å and 2 Zn at 1.97 to 2.28 Å.", "In HSE06 some of the charge is in a band at a charge of 0, so that state is left out.", "At a charge of −1 the extra electrons spread widely from each of the search's usual starting structures that settled in PBEsol, whose conduction band lies too low. So four distorted starting structures were relaxed again at a k-point where that band lies 0.81 eV higher. The lowest structure that kept those electrons localised gave no such state back at the usual k-point, with its atoms held. A DX centre isn't ruled out.", "These further numbers aren't settled. A state at a charge of 0 isn't counted, since some of the charge is in a band. If it is counted, then by HSE06's own states, at +1 and 0, (+1/0) lies 0.57 eV inside the conduction band. The energy of so spread an electron depends on the cell. At its one k-point, the perfect crystal's lowest empty level lies 0.94 eV above the conduction-band bottom, and the electron gains up to 0.17 eV by exchange with itself.", "A shallow level's depth isn't the hybrid's own, since the model takes its mass and permittivity from the study in r²SCAN. HSE06 often makes so wide a gap too narrow, by a few tenths of an eV or, in the widest, by over 2 eV, so levels may lie further from one edge or both than is given, and one just inside the true gap may be missed.", "The remaining notes are on the crystal's structure and ground state.", "Another structure of this formula, one from the Materials Project in space group R-3, lies 65 meV per atom below the crystal."], "on_the_method": {"known_error": "Twenty donors' levels were 0.13 eV from measured ones on average, but the eight deeper than 0.1 eV were 0.3 off and the worst 1.2."}}, "run_times": {"this_property": ["Our DFT code, r²SCAN single point (10 atoms, 98 k-points): 5 s on 4 vCPUs (Intel Xeon 6975P-C).", "Our DFT code, HSE06 single point (10 atoms, 98 k-points): 15 s on 16 vCPUs (AMD EPYC).", "Our DFT code, r²SCAN single point with band energies (10 atoms, 6×6×6 k-mesh, bands at 4 k-points): 7 s on 4 vCPUs (AMD EPYC).", "Our DFT code, r²SCAN DFPT Γ-point phonons, permittivity and Born charges with their ground state (10 atoms, 162 k-points, further k-points of its own for the field's response): 2.2 min on 4 vCPUs (AMD EPYC 7R43).", "pydefect, finite-size charge corrections, 15 runs: 2 s each on 4 vCPUs, summing to 30 s.", "Its runs, timed or not, include those on the perfect crystal, and the semilocal search for the defect's structures."]}}